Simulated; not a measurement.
{"formula": "TmSc2In3Te6", "space_group": "C2/m", "property": "relaxed structure and formation energy", "method": {"name": "r²SCAN+rVV10", "program": "our DFT code"}, "notes": ["A learned potential took the relaxation's first steps, and DFT finished it. No distortion of lower symmetry was looked for, except any that an order of spins or orbitals brings, so the crystal may be unstable against one.", "The values with spin–orbit coupling rest on a further run, with no atom moved. All the others leave it out. In our tests on six compounds, our DFT code and VASP differed by 0.01 eV per atom on average in the coupling's effect on the formation energy. The coupling's change in the states at the Fermi level is from a coarse mesh of k-points, which in our tests left it up to 0.06 per eV per atom off.", "The hull is built from a list of measured and predicted phases of these elements, in the same method. Most of those were relaxed by a learned potential and then loosely by DFT, which in a few left the potential's cell as it was.", "The states at the Fermi level are averaged over about 0.1 eV.", "A label such as In1 counts that element's sites, in the structure's order.", "Our list of phases has no other structure of this formula, so none was compared.", "Tm is calculated as trivalent, with its 4f electrons held in the core, so their moment and levels are left out. Its PAW file is pslibrary's, regenerated with an added f projector that was set by agreement with VASP.", "Holding 4f in the core leaves false steps in formation energy from one lanthanide to the next. The energy above the hull mostly cancels these steps. A frozen 4f shell overstates the lanthanides' contraction.", "Its values with spin–orbit coupling are our DFT code's without it, plus the changes that VASP finds in r²SCAN, since our DFT code can't add it with our PAW files that hold 4f electrons in the core."], "structure": {"cell": {"a": 7.344, "b": 12.711, "c": 8.293, "beta": 107.16}, "sites": [["Tm", "2a", 0, 0, 0], ["Sc", "4g", 0, 0.3329, 0], ["In", "2d", 0, 0.5, 0.5], ["In", "4h", 0, 0.1633, 0.5], ["Te", "4i", 0.2709, 0, 0.7882], ["Te", "8j", 0.2423, 0.1706, 0.2153]], "relaxed_in": "r²SCAN+rVV10", "before_relaxation": {"source": "a calculated one from the Alexandria database", "space_group": "C2/m", "cell": {"a": 7.415, "b": 12.83, "c": 8.406, "beta": 107.08}, "sites": [["Tm", "2a", 0, 0, 0], ["Sc", "4g", 0, 0.3328, 0], ["In", "2d", 0, 0.5, 0.5], ["In", "4h", 0, 0.163, 0.5], ["Te", "4i", 0.2725, 0, 0.7907], ["Te", "8j", 0.2419, 0.171, 0.2127]]}}, "values": {"formation_energy_eV_per_atom": -1.027, "energy_above_hull_meV_per_atom": 25, "band_gap_eV": 0.0, "states_at_fermi_level_per_eV_per_atom": 0.09, "unenhanced_sommerfeld_coefficient_mJ_per_K2_per_mol_of_atoms": 0.21, "density_g_per_cm3": 6.15, "volume_Å3_per_atom": 30.82, "magnetic_order_without_4f_moments": "none", "formation_energy_with_spin_orbit_eV_per_atom": -1.013, "band_gap_with_spin_orbit_eV": 0.0, "states_at_fermi_level_with_spin_orbit_per_eV_per_atom": 0.11, "dimensions_of_bonding": 3, "is_polar": false, "nearest_neighbours_Å": {"Sc–Te": 2.95, "Tm–Te": 3.02, "In–Te": 3.3}, "neighbours": {"Tm": "6 Te (2 at 3.02 and 4 at 3.03 Å) [TmTe₆ octahedron]", "Sc": "6 Te (2 at 2.95 and 4 at 2.96 Å) [ScTe₆ octahedron]", "In1": "6 Te (2 at 3.30 and 4 at 3.35 Å) [InTe₆ octahedron, angles 78 to 102°]", "In2": "6 Te (2 at 3.31, 2 at 3.34 and 2 at 3.35 Å) [InTe₆ octahedron, angles 78 to 103°]", "Te1": "2 Sc at 2.95 Å, 1 Tm at 3.02 Å and 3 In (1 at 3.30 and 2 at 3.34 Å)", "Te2": "2 Sc at 2.96 Å, 1 Tm at 3.03 Å and 3 In (1 at 3.31 and 2 at 3.35 Å)"}, "lowest_mixture_of_other_formulas": [{"formula": "Sc2Te3", "space_group": "Fddd", "share_of_atoms": 0.417, "formation_energy_eV_per_atom": -1.442, "structure_is_from": "the Materials Project"}, {"formula": "In4Te3", "space_group": "Pnnm", "share_of_atoms": 0.292, "formation_energy_eV_per_atom": -0.377, "structure_is_from": "the Materials Project"}, {"formula": "Tm2Te3", "space_group": "Fddd", "share_of_atoms": 0.208, "formation_energy_eV_per_atom": -1.635, "structure_is_from": "the Materials Project"}, {"formula": "In", "share_of_atoms": 0.083}], "energy_above_that_mixture_meV_per_atom": 25}, "notes_on_the_results": {"notes": ["Through its 6 Te, Tm shares edges with 6 Sc and 6 In, and corners with 6 In. Through its 6 Te, Sc shares edges with 3 Tm, 3 Sc and 6 In, and corners with 6 In. Through its 6 Te, each In shares edges with 2 Tm, 4 Sc and 6 In, and corners with 2 Tm and 4 Sc.", "The formation energy is relative to hcp Tm (taken without spin, though weak 5d moments would lower that metal by about 25 meV per atom in r²SCAN with 4f frozen), hcp Sc (ferromagnetic in r²SCAN+rVV10, unlike the real metal; the moments lower that metal by about 40 meV per Sc atom), fcc In and trigonal Te.", "No lower state came from starting with parallel spins.", "It has no gap, as the valence and conduction bands overlap, by at least 0.42 eV.", "In VASP's r²SCAN it has no gap with spin–orbit coupling, as the valence and conduction bands overlap by at least 0.51 eV. Without it there is none, as they overlap by at least 0.42 eV. The two overlaps come from different k-points, so a change in them needn't all be the coupling's."], "on_the_method": {"known_error": "On compounds with a large volume per atom in our tests, it missed measured formation enthalpies by 0.06 eV per atom and volumes by 1.7% on average. Its competing phases and elements may have used any of our builds. Put on one zero, their energies agreed within 0.13 meV per atom in nine of ten, but about one magnetic run in fifty ended in another state."}}, "run_times": {"relaxation_and_ground_state": ["The learned potential PET-OMat, first guess at the structure, which DFT may not use (12 atoms): 7 s on 4 vCPUs (AMD EPYC).", "Our DFT code, r²SCAN+rVV10 single point (12 atoms, 3×3×3 k-mesh, spin-polarised): 37 s on 4 vCPUs (Intel Xeon).", "Our DFT code, r²SCAN+rVV10 single point, 4 runs (12 atoms): from 6 s to 18 s (both of those: 100 k-points, spin-polarised, light settings) on 16 vCPUs, summing to 46 s.", "Our DFT code, r²SCAN+rVV10 relaxation, 2 runs (12 atoms): 20 s (48 k-points, 5 steps) and 46 s (240 k-points, 4 steps) on 16 vCPUs (Intel Xeon).", "Our DFT code, r²SCAN+rVV10 single point with band energies, 3 runs (12 atoms, 135 k-points): from 10 s (bands at 11 k-points) to 25 s (bands at 47 k-points) on 16 vCPUs, summing to 54 s."]}}